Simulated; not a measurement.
{"formula": "Hf4AuC2Sb", "space_group": "P-6m2", "property": "Bader charges", "method": {"name": "r²SCAN, with Bader's analysis of the density", "program": "our DFT code", "known_error": "In our tests on over 100 crystals, our DFT code's and VASP's mean charges of an element differed by 0.01 e in the median, and by about 0.3 e at most, in perchlorates, where our DFT code's match a calculation with all the electrons."}, "notes": ["Sites are numbered by element in the order of the structure's list, and are given only where an element's atoms differ by 0.05 e or more.", "A Bader charge is not an oxidation state: in a salt it's usually smaller, and in an alloy it also counts how the atoms share the space.", "Our own script averages the atoms' charges, and gives any maximum of the density on a bond between two like atoms of a non-metal or metalloid to those atoms.", "Electrons between the atoms, as in an electride, count as an atom's unless the density has a maximum there.", "The values leave out spin–orbit coupling."], "values": {"mean_charges_e": {"Hf": 1.74, "Au": -1.41, "C": -2.26, "Sb": -1.04}, "charges_of_unlike_sites_e": {"Hf1": 1.66, "Hf2": 1.82}, "mean_basin_volumes_Å3": {"Hf": 13.2, "Au": 26.2, "C": 14.3, "Sb": 26.9}}, "structure": {"cell": {"a": 3.339, "c": 13.944}, "sites": [["Hf", "2g", 0, 0, 0.3358], ["Hf", "2h", "1/3", "2/3", 0.158], ["Au", "1a", 0, 0, 0], ["C", "2i", "2/3", "1/3", 0.2485], ["Sb", "1d", "1/3", "2/3", 0.5]], "relaxed_in": "r²SCAN", "starting_structure": "a calculated one from the Open Quantum Materials Database"}, "ground_state": {"method": "r²SCAN", "program": "our DFT code", "energy_above_hull_meV_per_atom": 50, "magnetic_order": "none"}, "run_times": {"this_property": ["Our DFT code, r²SCAN single point with Bader charges (8 atoms, 900 k-points): 46 s on 4 vCPUs (AMD EPYC)."]}}